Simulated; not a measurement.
{"material": "amorphous Ta₂O₅", "defect": "interstitial Na", "method": "These results are calculated by density functional theory, in the hybrid HSE06 unless a key names another functional. The film is modelled by 6 periodic cells, with no surface, which were chosen from 8 for a low energy and a wide gap. First the learned potential PET-MAD-S 1.6 quenched them from the melt at about 70 K/ps, with springs to keep hot anions from pairing. r²SCAN then aged each by keeping whichever of over 100 local disturbances lowered it, and r²SCAN+rVV10 relaxed it to zero stress. Plain r²SCAN then relaxed its atoms once more. Each site is a random hollow of a cell. The film only relaxes about the defect, and isn't melted or annealed with it, so an impurity that was there during growth may be bonded otherwise. The search can move the defect by a bond or more, and to another place at each charge. Our plane-wave PAW DFT code relaxed each charge at fixed volume and spin, first in r²SCAN (500 eV) from distorted starts and from the neighbouring charges' structures, and then in HSE06 (450 eV) from the best of those, at Γ. Spin–orbit coupling and zero-point motion are left out. Charged cells have Kumagai and Oba's correction, and vertical levels that of Gake et al., both in our own code, with the film's dielectric constants from perturbation theory in r²SCAN, at Γ in one to three of its cells.", "known_error": "In our tests, mostly on vacancies, H and main-group guests in oxides and nitrides, a site's thermodynamic level in HSE06 moved by 0.05 eV in VASP at the same structures (root mean square), by 0.2 in a cell four times as large, and by 0.2 with 60% more starts, which moved a mean of six sites by 0.1. Most hardly moved, and a few by 1 eV or more. Those starts moved HSE06's vertical levels by 0.4 eV, and formation energies in both HSE06 and r²SCAN by 0.2, apart from two sites in Si₃N₄. Where we compared them, HSE06's gaps of such cells lay from about 1.5 eV under measured ones (SiO₂ and AlN) to about 1 over (Nb₂O₅), so whether a level near an edge is in a real film's gap isn't settled.", "check_against_measurements": "In HSE06, eleven vertical levels in amorphous oxides were 0.9 eV from measured absorption, photoemission and detrapping energies (root mean square), which misses our bar of 0.6, though an absorption also has the attraction that these leave out. The error in a change was 1.2 eV, against 2.1 for predicting none. HSE06's thermodynamic levels in two silicate glasses failed against redox potentials in melts: under 80% of pairs were in order, and changes were worse than predicting none. A melt compensates each charge and these cells don't, and the errors follow the defect's charge, by about 1 eV for each unit.", "definitions": "A level is the Fermi level at which two relaxed charges are equal in energy, whatever barrier lies between them. A vertical level keeps the atoms of its first charge, and has no attraction between electron and hole. Each method's edges are its own highest filled and lowest empty levels of the same cell with nothing added. They can be tail states, and they and the film's own traps can lie on the miscoordinated atoms that a fast quench leaves. U is the level at which a charge gains an electron less that at which it loses one. It is given only at sites where every carrier is on or beside the defect, and the spin on the Na changes in both steps with no bond between anions made or broken, so its mean needn't be the difference of the mean levels. A carrier counts as spread if under about half of it lies in a sphere of 15 atoms' volume. So small a cell can't hold a shallow, hydrogen-like state. A state with no unpaired electron is spin-restricted. Each method has its own state of each charge, which is the lowest that it found, except that one with a spread carrier has to be 0.7 eV lower to count, and one with a carrier trapped elsewhere 0.5 eV. Charges that weren't tried can be lower, as the film itself can trap further carriers. A bond is any contact within 0.45 Å of the covalent radii's sum that no third atom bridges at over 80°. Formation energies have the Fermi level at the method's own valence edge, and exchange atoms with bcc Na. They leave out what the glass itself gained, where undoing the defect shows a gain. If the Na held all the change, its formal valence would be the charge. An atom's spin or share is that in its Voronoi cell.", "charges_tried": ["+1", "0"], "site": "2 of 6", "place_angstrom": [3.04, 0.22, 1.47], "the_host_cells_atoms_by_number_of_bonds_in_r2scan": {"O": {"2": 39, "3": 36}, "Ta": {"5": 3, "6": 19, "7": 7, "8": 1}}, "structure_before_relaxing_made_from_the_r2scan_host": {"lattice_angstrom": [[10.972, 0.326, 0.178], [0.326, 10.692, 0.306], [0.178, 0.302, 11.403]], "positions_angstrom": {"O1": [9.12, 1.11, 5.41], "O2": [6.64, 9.66, 9.04], "O3": [6.94, 6.23, 7.43], "O4": [2.41, 11.3, 6.2], "O5": [-0.69, 6.85, 5.86], "O6": [0.71, 10.57, 8.87], "O7": [4.7, 2.61, 10.35], "O8": [5.0, 7.22, 8.99], "O9": [5.05, 10.96, 4.93], "O10": [4.13, 5.21, 5.41], "O11": [1.78, 2.2, 9.85], "O12": [7.24, 2.14, 0.61], "O13": [6.12, 8.64, 3.87], "O14": [2.3, 6.56, 7.61], "O15": [3.1, 6.68, 10.69], "O16": [1.21, -0.17, 0.06], "O17": [9.2, 5.9, 4.28], "O18": [11.85, 8.94, 10.78], "O19": [10.72, 2.73, 11.84], "O20": [6.11, 3.66, 3.48], "O21": [3.36, 7.73, 4.37], "O22": [10.75, 1.38, 3.61], "O23": [0.74, 7.41, 3.54], "O24": [1.09, 4.45, 0.43], "O25": [10.9, 8.22, 8.24], "O26": [6.83, 5.93, 4.72], "O27": [7.34, 10.65, 6.46], "O28": [9.76, 2.86, 9.66], "O29": [2.49, 4.42, 9.53], "O30": [5.36, 8.13, 11.57], "O31": [5.08, 6.54, 2.51], "O32": [4.83, 9.87, 7.11], "O33": [9.37, 0.71, 1.64], "O34": [8.5, 4.32, 6.14], "O35": [7.92, 8.31, 6.05], "O36": [9.06, 9.84, 4.25], "O37": [0.17, 4.16, 8.31], "O38": [1.68, 2.04, 1.8], "O39": [10.62, 2.53, 6.91], "O40": [9.73, 5.13, 11.0], "O41": [7.64, 4.14, 8.94], "O42": [5.32, 7.67, 6.09], "O43": [-1.21, 10.54, 10.7], "O44": [2.3, 7.06, 1.43], "O45": [9.37, 5.84, 7.84], "O46": [1.03, 5.11, 5.94], "O47": [9.27, 8.24, 10.52], "O48": [0.05, 4.51, 2.79], "O49": [8.17, 2.11, 7.61], "O50": [3.13, 0.96, 8.37], "O51": [4.05, 9.06, 2.14], "O52": [7.53, 6.54, 10.31], "O53": [1.52, 9.93, 2.88], "O54": [2.13, 5.14, 3.78], "O55": [3.35, 3.11, 3.4], "O56": [2.87, 3.1, 7.06], "O57": [10.34, 6.9, 1.13], "O58": [4.72, 1.64, 1.7], "O59": [1.23, 2.74, 4.7], "O60": [5.44, 5.37, 10.97], "O61": [3.26, 9.29, 9.56], "O62": [6.61, 10.23, 1.36], "O63": [3.38, 4.55, 1.39], "O64": [5.05, 10.72, 10.9], "O65": [4.38, 2.5, 5.35], "O66": [4.72, 4.62, 8.47], "O67": [7.19, 1.25, 9.94], "O68": [7.52, 7.62, 1.45], "O69": [7.94, 5.13, 1.75], "O70": [11.21, 10.17, 6.13], "O71": [0.66, 6.06, 9.71], "O72": [6.82, 1.14, 3.43], "O73": [8.72, 3.01, 3.49], "O74": [9.09, 10.19, 8.16], "O75": [5.35, 1.66, 7.69], "Ta76": [2.46, 8.34, 2.86], "Ta77": [4.45, 6.31, 12.17], "Ta78": [7.82, 4.61, 3.48], "Ta79": [5.12, 9.08, 9.89], "Ta80": [0.24, 5.82, 4.24], "Ta81": [0.33, 6.09, 7.58], "Ta82": [2.77, 3.79, 5.21], "Ta83": [5.98, 8.61, 1.94], "Ta84": [0.95, 6.64, -0.04], "Ta85": [8.39, 6.34, 6.15], "Ta86": [1.78, 3.88, 2.24], "Ta87": [0.42, 0.71, 1.55], "Ta88": [5.6, 1.16, 0.05], "Ta89": [11.29, 4.23, 10.46], "Ta90": [8.83, 1.56, -0.27], "Ta91": [9.37, 9.85, 6.15], "Ta92": [8.78, 6.74, 11.74], "Ta93": [8.68, 1.03, 3.46], "Ta94": [0.26, 1.14, 5.36], "Ta95": [10.26, 9.46, 9.58], "Ta96": [5.11, 2.06, 3.51], "Ta97": [3.45, 2.87, 8.94], "Ta98": [7.32, 11.47, 8.37], "Ta99": [3.45, 6.04, 8.92], "Ta100": [6.5, 5.53, 9.11], "Ta101": [6.09, 9.38, 5.7], "Ta102": [3.84, 0.93, 6.44], "Ta103": [4.97, 6.63, 4.59], "Ta104": [2.15, 10.82, 9.91], "Ta105": [9.28, 3.69, 7.79], "Na106": [3.04, 0.22, 1.47]}}, "gap_in_hse06_ev": 4.84, "gap_in_r2scan_ev": 3.73, "levels": [{"charges": "+1/0", "above_valence_edge_in_hse06_ev": 4.43, "below_conduction_edge_in_hse06_ev": 0.41, "above_valence_edge_in_r2scan_ev": 3.6, "notes_on_hse06": ["Here a carrier lies mainly on the film's atoms beyond the defect's first neighbours at charge 0, in a trap that the film has anyway or that the defect made."]}], "states_in_hse06": [{"charge": "+1", "unpaired_electrons": 0, "lowest_of_the_charges_tried_at_fermi_levels": "below 4.43 eV", "formation_energy_in_r2scan_ev": -4.14, "correction_included_in_hse06_ev": 0.19, "bonds_of_the_added_Na": "O at 2.16, O at 2.19, O at 2.31, O at 2.35, O at 2.44, O at 2.47 Å", "unpaired_electrons_tried_in_either_method": [0], "starts": {"HSE06": 1, "r²SCAN": 6}, "largest_force_ev_per_angstrom": 0.026, "relaxed_positions_of_atoms_that_moved_over_0.15_angstrom": {"Na106": [3.13, 0.29, 1.24]}}, {"charge": "0", "unpaired_electrons": 1, "carriers": "some trapped elsewhere in the film", "lowest_of_the_charges_tried_at_fermi_levels": "above 4.43 eV", "formation_energy_in_r2scan_ev": -0.54, "bonds_of_the_added_Na": "O at 2.18, O at 2.19, O at 2.30, O at 2.33, O at 2.47, O at 2.48 Å", "atoms_with_most_spin": [{"atom": "Ta87", "spin": 0.36, "from_the_added_atom_angstrom": 2.9, "bonds": "O at 1.93, O at 1.95, O at 2.02, O at 2.03, O at 2.04, O at 2.06 Å"}, {"atom": "Ta90", "spin": 0.2, "from_the_added_atom_angstrom": 5.5, "bonds": "O at 1.85, O at 1.93, O at 1.95, O at 2.01, O at 2.14, O at 2.33 Å"}], "unpaired_electrons_tried_in_either_method": [1], "starts": {"HSE06": 2, "r²SCAN": 15}, "largest_force_ev_per_angstrom": 0.02, "relaxed_positions_of_atoms_that_moved_over_0.15_angstrom": {"O33": [9.2, 0.73, 1.7], "Ta87": [0.24, 0.7, 1.46], "Na106": [3.1, 0.31, 1.23]}}]}